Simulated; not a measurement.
{"formula": "PtS2", "space_group": "P-3m1", "property": "the gap in a hybrid made for molecules, with unscreened exchange at long range", "method": {"name": "a long-range corrected hybrid, starting from the crystal as relaxed in r²SCAN+rVV10", "program": "dft", "settings": {"hybrid": "CAM-B3LYP"}, "run_in": "CAM-B3LYP", "as_run": ["The DFT code calculated the crystal as relaxed in r²SCAN+rVV10, with no atom moved, in CAM-B3LYP, which has 19% exact exchange at short range and 65% at long range, with parameters fitted to molecules."], "in_general": "CAM-B3LYP (Yanai et al., 2004) and LC-ωPBE (Vydrov and Scuseria, 2006) lack a crystal's screening. Spin–orbit coupling and zero-point motion are left out. Allowing for those, in our tests CAM-B3LYP's gaps were 1 to 3 eV too wide in semiconductors and main-group oxides, and LC-ωPBE's 4 to 5, reaching 5 and 7 with partly filled d shells. CAM-B3LYP was within about 1 eV in alkali halides and alkaline-earth fluorides. The DFT code gives the levels and the moments. Our own scripts find the band edges, taking levels between the k-mesh's points from a like hybrid of shorter range."}, "notes": ["The DFT code calculated the crystal as relaxed in r²SCAN+rVV10, with no atom moved, in CAM-B3LYP, which has 19% exact exchange at short range and 65% at long range, with parameters fitted to molecules."], "structure": {"cell": {"a": 3.552, "c": 5.127}, "sites": [["Pt", "1a", 0, 0, 0], ["S", "2d", "1/3", "2/3", 0.2391]], "relaxed_in": "r²SCAN+rVV10", "starting_structure": "a measured one from the Crystallography Open Database"}, "values": {"band_gap_by_CAM-B3LYP_in_eV": 3.68}, "notes_on_the_results": {"notes": ["Band gap (CAM-B3LYP): 3.68 eV, indirect, from Γ to a point near k = (0, 0.28, 0.29). The least direct gap is 4.19 eV, at a point near k = (0, 0.26, 0.28). r²SCAN+rVV10's own gap is 0.78 eV, from a point near k = (0, 0.17, 0.17) to a point near k = (0, 0.28, 0.29), and its least direct gap is 1.03 eV. Here k is in the reciprocal axes of the conventional cell."]}, "run_times": {"this_calculation": ["CAM-B3LYP single point (3 atoms, 288 k-points): 12 s on 16 vCPUs (Intel Xeon).", "The DFT code, double-range-separated hybrid single point with band energies (3 atoms, 288 k-points, bands at 3 k-points): 52 s on 16 vCPUs (Intel Xeon).", "Together these used 17 vCPU-minutes."]}}